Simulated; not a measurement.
{"formula": "Ba2DySbO6", "space_group": "Fm-3m", "property": "point defect", "of": {"defect": "O vacancy"}, "method": {"name": "r²SCAN supercell at one k-point, searched from several starting structures in PBEsol, corrected for its size, and set against HSE06's band edges", "program": "VASP 6.6.1, with our DFT code for the band edges and the permittivity, and pydefect 0.10.1 for the correction", "known_error": "Seven anion vacancies' levels were 0.6 eV from measured ones on average; formation energies were 0.5 eV off for Schottky and Frenkel pairs, nearly all in halides, and a like calculation of neutral oxygen vacancies was 0.8 eV off."}, "notes": ["Charges from +2 to 0 were calculated, in a supercell of 60 atoms whose images lie 10.3 Å apart. There, at one mean-value k-point, away from Γ, VASP relaxed seven defect structures with PBEsol, and then, with r²SCAN, the best at each charge that the defect held. A relaxation stops, often at its first step in the second functional, once it is predicted to gain under 4 meV more in the first or 8 meV in the second, and that gain is counted. One that runs out of steps may have up to 50 meV left. The size correction (after Kumagai and Oba) uses a static permittivity of 22.", "The remaining notes are on the crystal's structure and ground state.", "Dy is calculated as trivalent, with its 4f electrons held in the core, so their moment and levels are left out. Its PAW file is pslibrary's, regenerated with an added f projector that was set by agreement with VASP.", "The gap in r²SCAN is usually too narrow, but the 4f levels that are left out, above all Pr's and Tb's, can really lie inside a wide gap, and make the real one narrower still.", "The ground state's values with spin–orbit coupling are our DFT code's without it, plus the changes that VASP finds in r²SCAN, since our DFT code can't add it with our PAW files that hold 4f electrons in the core."], "caution": "Some of these results are doubtful; see the notes after them.", "structure": {"cell": {"a": 8.434}, "sites": [["Ba", "8c", 0.25, 0.25, 0.25], ["Dy", "4a", 0, 0, 0], ["Sb", "4b", 0.5, 0.5, 0.5], ["O", "24e", 0.2639, 0, 0]], "relaxed_in": "r²SCAN", "starting_structure": "a measured one from the Crystallography Open Database"}, "values": {"host_band_gap_eV": 5.64, "stable_charges": [2, 1, 0], "further_charges_may_be_stable": true, "transition_levels": [{"charges": "+2/+1", "above_valence_band_eV": 2.54, "below_conduction_band_eV": 3.1}, {"charges": "+1/0", "above_valence_band_eV": 2.66, "below_conduction_band_eV": 2.98}], "formation_energy_with_fermi_level_at_valence_band_top_eV": {"+2": -3.67, "+1": -1.13, "0": 1.52}, "formation_energy_with_fermi_level_in_mid_gap_eV": 1.52, "growth_for_these_energies": {"favours_the_defect": "most", "chemical_potentials_from_elements_at_0_K_eV": {"O": -3.34}, "in_equilibrium_with": ["solid Ba₄DySbO₈ (structure by analogy)", "solid BaDy₂O₄ from the Materials Project", "solid Ba₃Sb₄O from the Materials Project"]}, "opposite_growth": {"chemical_potentials_from_elements_at_0_K_eV": {"O": -1.1}, "in_equilibrium_with": ["O₂ gas at 1000 K and 1 bar"], "adds_to_formation_energy_eV": 2.24}, "unpaired_electrons": {"+2": 0, "+1": 1, "0": 0}, "capture_of_a_carrier": {"charge_before": 1, "captures": "electron", "zero_phonon_line_eV": 2.98, "relaxation_energy_eV": 1.25, "mean_phonon_energy_meV": 56, "huang_rhys_factor": 22.4, "classical_barrier_to_nonradiative_capture_eV": 0.6, "emission_peak_if_radiative_eV": 1.73, "emission_width_at_300_K_eV": 0.7}}, "ground_state": {"method": "r²SCAN", "program": "our DFT code", "energy_above_hull_meV_per_atom": 0, "magnetic_order_without_4f_moments": "none"}, "notes_on_the_results": {"notes": ["Aligned by the mean electrostatic potential, HSE06's valence-band top lies 0.79 eV below r²SCAN's, and its conduction-band bottom 0.27 eV above r²SCAN's, whose gap is 4.58 eV with the supercell's settings. These values leave out spin–orbit coupling, which hardly changes the ground state's gap. The 4f electrons of Dy are held in the core, so any band edge, level or trapping that they would bring is left out. Unless it is said below, a deep level stays put while those edges move, so its depth changes by that edge's shift.", "At a charge of +2, its nearest Sb (at first 1.99 Å away) moves about 0.1 Å outwards, and its nearest Dy (at first 2.23 Å away) moves about 0.1 Å outwards. At a charge of +1, with one unpaired electron and 77% of the atoms' spin on one Sb and four O, its nearest Sb (at first 1.99 Å away) moves by under 0.05 Å on average, and its nearest Dy (at first 2.23 Å away) moves about 0.1 Å outwards. At a charge of 0, its nearest Sb (at first 1.99 Å away) moves about 0.2 Å inwards, and its nearest Dy (at first 2.23 Å away) moves about 0.1 Å outwards.", "At a charge of +1 the defect can capture an electron from the conduction-band bottom, which frees 2.98 eV. The atoms then move, by 3.0 amu^½ Å in mass-weighted distance, and give 1.25 eV to phonons, so the emission peaks at 1.73 eV. Of that relaxation, 0.41 eV is the correction for the cell's size, mostly for the ions' polarisation beyond it. The motion and its forces are only those within the cell. By the forces that set off that motion, the phonons' mean energy is 56 meV, and so the Huang–Rhys factor is 22. That makes the band 0.62 eV wide at half its height in the cold, and 0.70 eV at 300 K. The two states' parabolas cross 0.60 eV up, which is the classical barrier to capture without light. Any error in HSE06's gap passes into these energies. Stiff modes rule the phonons' mean energy, so the Huang–Rhys factor is a lower bound. The electron is taken from its band's edge, though by this method it first traps itself in this crystal, by 0.63 eV, which would lower the zero-phonon line by as much. In our tests in GaN, this method's emission peaks were 0.15 to 0.9 eV too low.", "No run was made at a negative charge, since the search stops where PBEsol shows no level of the defect's own for more electrons, so such a state isn't ruled out.", "O₂ is taken as no richer than at 1000 K and 1 bar, and all else is at 0 K. With the Fermi level less than 1.83 eV above the valence-band top its energy is below zero, so it would form until it had pushed the Fermi level back.", "The charge +1 is stable by only 0.06 eV, which is within this method's error, so it may not be stable at all. HSE06 often makes so wide a gap too narrow, by a few tenths of an eV or, in the widest, by over 2 eV, so levels may lie further from one edge or both than is given, and one just inside the true gap may be missed. The edges' error also passes into the formation energies of charged states, and of those with a shallow or localised carrier."]}, "run_times": {"this_property": ["Our DFT code, r²SCAN single point (10 atoms, 4×4×4 k-mesh): 7 s on 4 vCPUs (Intel Xeon Platinum 8488C).", "Our DFT code, HSE06 single point with band energies (10 atoms, 4×4×4 k-mesh, bands at 1 k-point): 17 s on 16 vCPUs (Intel Xeon).", "Our DFT code, r²SCAN single point with band energies (10 atoms, 5×5×5 k-mesh, bands at 4 k-points): 6 s on 4 vCPUs (Intel Xeon).", "Our DFT code, r²SCAN DFPT Γ-point phonons, permittivity and Born charges with their ground state (10 atoms, 4×4×4 k-mesh, 4×4×4 k-mesh for the field's response in a reduced basis, 8×8×8 k-mesh for the sum of the electric susceptibility): 5.1 min on 4 vCPUs (Intel Xeon 6975P-C).", "pydefect, finite-size charge corrections, 7 runs: 1 to 2 s each on 4 vCPUs (AMD EPYC), summing to 12 s.", "Its runs, timed or not, include those on the perfect crystal, and any on an element, but not those behind its hull of competing phases."]}}